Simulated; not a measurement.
{"formula": "Fe2Pd8Sb", "space_group": "C2/m", "property": "plasma frequency and Fermi velocity", "method": {"name": "r²SCAN", "program": "The DFT code and BoltzTraP2 26.3.1", "known_error": "In our tests on 28 metals, its plasma frequencies missed the measured ones by 13% in the median and were mostly too high, most of all in the magnets Fe and FeSn, at 1.7 and 2.6 times the measured."}, "notes": ["BoltzTraP2 interpolated the bands from 2691 irreducible k-points. The sums over the Fermi surface are at 300 K, without spin–orbit coupling. The plasma frequency is Drude's, unscreened. All electrons are taken to have one mean free path λ, which isn't calculated. Correlations that make electrons heavier are left out.", "These are the figures of the magnetic order that is given, and can change much with that order.", "The remaining notes are on the crystal's structure and ground state.", "r²SCAN puts the magnetic metals Cr, Fe and Co too low in energy beside many of their compounds, so one that has been made can seem unstable, most of all where that element is among its competing phases.", "r²SCAN can give a metal moments that are too large, or that the real one lacks, and can choose the wrong order."], "structure": {"cell": {"a": 13.874, "b": 4.041, "c": 6.157, "beta": 106.01}, "sites": [["Fe", "4i", 0.2795, 0, 0.3483], ["Pd", "4i", 0.1002, 0, 0.4665], ["Pd", "4i", 0.1803, 0, 0.9244], ["Pd", "4i", 0.3446, 0, 0.7786], ["Pd", "4i", 0.4563, 0, 0.2644], ["Sb", "2a", 0, 0, 0]], "relaxed_in": "r²SCAN", "starting_structure": "a calculated one from the Alexandria database"}, "values": {"plasma_frequency_eV": 3.79, "rms_fermi_velocity_1e5_m_per_s": 4.03, "resistivity_times_mean_free_path_1e-16_ohm_m2": 16.7, "lowest_plasma_frequency_eV": 3.46, "highest_plasma_frequency_eV": 4.16, "resistivity_times_mean_free_path_along_best_axis_1e-16_ohm_m2": 14.7, "resistivity_times_mean_free_path_along_worst_axis_1e-16_ohm_m2": 20.6, "spin_polarisation_of_current_percent": 47}, "ground_state": {"method": "r²SCAN", "program": "dft", "energy_above_hull_meV_per_atom": 24, "magnetic_order": "ferromagnetic"}, "notes_on_the_results": {"notes": ["The plasma frequency is 4.16 eV at 18° from c, 3.70 along b and 3.46 at 18° from the normal to the bc plane, with a root mean square of 3.79.", "The resistivity times λ is 14.7 × 10⁻¹⁶ Ω m² at 14° from c, 15.8 along b and 20.6 at 14° from the normal to the bc plane, with a harmonic mean of 16.7.", "The mean plasma frequency is 3.24 eV for the majority spin and 1.95 eV for the minority spin, which add in squares. In these sums the two spins have 0.15 and 0.36 states per eV and atom, with root-mean-square velocities of 6.31 and 2.49 × 10⁵ m/s. With one relaxation time, the current's spin polarisation is 47%, in favour of the majority spin."]}, "run_times": {"this_property": ["r²SCAN single point with band energies, 16 runs (11 atoms, 576 k-points, spin-polarised): from 39 s (bands at 336 k-points) to 72 s (bands at 320 k-points) on 16 vCPUs (AMD EPYC), summing to 13 min.", "BoltzTraP2, band interpolation and Boltzmann transport, 4 runs (11 atoms): from 9 s (12 bands, 128 irreducible k-points) to 40 s (13 bands, 2,691 irreducible k-points) on 4 vCPUs (Intel Xeon), summing to 78 s.", "Together these used 3.5 vCPU-hours."]}}